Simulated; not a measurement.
{"formula": "Hf3NiIr2ZnGa2", "space_group": "Amm2", "property": "optical response and colour of a metal", "method": {"name": "r²SCAN", "program": "dft", "known_error": "In our tests on 21 metals, its reflectance near 633 nm missed the measured one by 4 percentage points in the median, but by 19 to 28 in copper, TiN and AuAl₂, and in an earlier test by 38 in VN."}, "notes": ["The spectrum is that of independent particles, without local fields or spin–orbit coupling. The free electrons' damping isn't calculated, but taken as 0.1 eV. The transitions between bands are smeared by 0.1 eV, and their lifetimes, which would smooth peaks and dips, are left out.", "A reflectance is a flat surface's at normal incidence, and the colour is that of its mirror reflection in daylight. They and ε are means over polarisations. The film is free-standing and has that mean ε, and the sunlight is AM1.5G. The sphere is far smaller than the wavelength, and a value for a range is a mean over photon energy.", "The lowest plasmon is taken as the first energy at which ε₁ rises through zero with an ε₂ under 2, or under 5 if that zero is sharp. The strongest peak of energy loss can lie far higher. Over 8 eV ε₁ often grazes zero, so the plasmon can be many eV wide, and another zero could have counted. Its energy hasn't been tested against measurement."], "structure": {"cell": {"a": 3.225, "b": 12.5, "c": 7.233}, "sites": [["Hf", "2a", 0, 0, 0], ["Hf", "4d", 0, 0.1936, 0.4062], ["Ni", "2a", 0, 0, 0.6083], ["Ir", "4e", 0.5, 0.1685, 0.1021], ["Zn", "2b", 0.5, 0, 0.3418], ["Ga", "4e", 0.5, 0.1291, 0.7331]], "relaxed_in": "r²SCAN", "starting_structure": "a calculated one from the Open Quantum Materials Database"}, "values": {"unscreened_plasma_energy_of_free_electrons_eV": 2.72, "least_unscreened_plasma_energy_over_polarisations_eV": 1.94, "polarisation_of_plasmon_and_onset": "along a", "lowest_plasmon_eV": 17.85, "interband_onset_eV": null, "reflectance_percent": {"450 nm": 50, "550 nm": 50, "633 nm": 52, "650 nm": 52}, "permittivity_at_633_nm": {"ε1": 6.0, "ε2": 22}, "interband_ε2": {"0.5 eV": 58, "0.75 eV": 41, "1 eV": 28, "1.25 eV": 19, "1.5 eV": 30, "2 eV": 22, "3 eV": 18, "5 eV": 14}, "colour_CIELAB": {"L*": 76, "a*": 2, "b*": 1, "C*": 2}, "sunlight_absorbed_by_an_opaque_piece_percent": 46, "daylight_through_a_10_nm_film_percent": 22, "width_of_hyperbolic_range_eV": 0.0, "absorption_of_a_small_sphere_in_water_um2_per_um3": {"400 to 700 nm": 12, "700 to 1350 nm": 4.3}, "mean_interband_ε2_from_800_to_2500_nm": 33}, "ground_state": {"method": "r²SCAN", "program": "dft", "energy_above_hull_meV_per_atom": 31, "magnetic_order": "none"}, "notes_on_the_results": {"notes": ["The free electrons' plasma energy is 2.72 eV (3.6 along a, 1.9 along b and 2.3 along c). The plasmon is given for light polarised along a, where the crystal conducts best. That polarisation's ε₁ first rises through zero at 0.65 eV, but with an ε₂ of 56 that is too damped to count as a plasmon. The lowest zero that is sharp, or has little loss, is the plasmon at 17.85 eV.", "Up to 8 eV, the mean ε₂ of the transitions between bands has a local peak of 29 at 1.6 eV. For light polarised along a, the ε₂ of the transitions between bands is already over 1 at 0.3 eV, the lowest energy that is looked at, so no onset is given. A clear window, in which it stays under 1 just above the plasmon, is looked for only where the plasmon lies under 5 eV.", "At 633 nm, depending on the polarisation, it reflects 49% along a, 54% along b and 52% along c, a contrast of 5 points.", "The absorption of a small sphere of it in water has no strong, clear peak between 0.5 and 5 eV, but rises to 39 μm² per μm³ by 5 eV. The sphere's plasmon needs ε₁ near −3.5 and a small ε₂.", "From 4.54 eV to 5.08 eV, ε₁ is negative for one polarisation and positive for another, and that is the widest of several such stretches. But to count as hyperbolic it has to be larger in size than ε₂ in both, and no such range is 0.05 eV wide. Within that stretch it comes nearest at 4.84 eV, where ε is 1.7 + 15i along a, −0.54 + 11i along b and −1.5 + 12i along c."]}, "run_times": {"this_property": ["r²SCAN single point with independent-particle optics (9 atoms, 420 k-points, 210-point k-mesh for the optics, 160 bands, k·p interpolation between the k-points): 2.6 min on 4 vCPUs (AMD EPYC)."]}}